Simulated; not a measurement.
{"formula": "Cs4Ge(P2Se6)2", "space_group": "Pca2_1", "property": "the gap and the moments in a hybrid functional", "method": {"name": "a hybrid functional, starting from the crystal as relaxed in r²SCAN+rVV10", "program": "dft", "settings": {"hybrid": "r2SCAN0"}, "run_in": "r²SCAN0", "as_run": ["The DFT code calculated the crystal as relaxed in r²SCAN+rVV10, with no atom moved, in r²SCAN0, which has 25% exact exchange at every range, with the rest of exchange and correlation from r²SCAN."], "in_general": "Bands and any moments are made self-consistent in the hybrid from the ground state's magnetic order, with atoms held and without spin–orbit coupling. The less a crystal screens, the more exact exchange it needs. In our tests against 125 nonmagnetic solids' measured gaps, HSE06 was mostly nearer where PBE0 gave under 5 eV, which averaged 0.5 too wide. PBE0 was nearer above. Beyond 6.5 eV both fell short. The DFT code gives the levels and the moments, and our own scripts find the band edges among them."}, "notes": ["The DFT code calculated the crystal as relaxed in r²SCAN+rVV10, with no atom moved, in r²SCAN0, which has 25% exact exchange at every range, with the rest of exchange and correlation from r²SCAN."], "structure": {"cell": {"a": 14.257, "b": 7.589, "c": 24.61}, "sites": [["Cs", "4a", 0.035, 0.2347, 0], ["Cs", "4a", 0.124, 0.27, 0.3919], ["Cs", "4a", 0.1737, 0.6828, 0.1259], ["Cs", "4a", 0.1797, 0.7176, 0.7652], ["Ge", "4a", 0.0774, 0.1681, 0.6917], ["P", "4a", 0.0466, 0.726, 0.3038], ["P", "4a", 0.1002, 0.2267, 0.8372], ["P", "4a", 0.1074, 0.3346, 0.5562], ["P", "4a", 0.2069, 0.1105, 0.5766], ["Se", "4a", 0.0169, 0.7556, 0.0162], ["Se", "4a", 0.0557, 0.945, 0.2386], ["Se", "4a", 0.0591, 0.4791, 0.2613], ["Se", "4a", 0.0697, 0.4389, 0.6422], ["Se", "4a", 0.1041, 0.9384, 0.6283], ["Se", "4a", 0.1053, 0.9788, 0.8778], ["Se", "4a", 0.1347, 0.458, 0.8826], ["Se", "4a", 0.1408, 0.7798, 0.3685], ["Se", "4a", 0.1821, 0.1958, 0.1292], ["Se", "4a", 0.1889, 0.5322, 0.5166], ["Se", "4a", 0.1941, 0.2216, 0.759], ["Se", "4a", 0.2391, 0.9835, 0.5023]], "relaxed_in": "r²SCAN+rVV10", "starting_structure": "a measured one from the Crystallography Open Database"}, "values": {"band_gap_by_r²SCAN0_in_eV": 2.98}, "notes_on_the_results": {"notes": ["Band gap (r²SCAN0): 2.98 eV, direct, at Γ. r²SCAN+rVV10's own gap is 1.56 eV, and direct."]}, "run_times": {"this_calculation": ["r²SCAN0 single point with band energies (84 atoms, 4 k-points, bands at 1 k-point): 5.8 min on 32 vCPUs (AMD EPYC)."]}}